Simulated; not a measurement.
{"formula": "BaCoOS", "space_group": "Cmcm", "property": "altermagnetism and spin splitting", "method": {"name": "r²SCAN", "program": "dft", "known_error": "Its classing of a given order agreed with a second analysis for all 137 antiferromagnets in our tests, so it is as sure as the calculated order and structure."}, "notes": ["These values belong to the calculated collinear order, which may well not be the real one, and another order would have others.", "The remaining notes are on the crystal's structure and ground state.", "r²SCAN can choose the wrong magnetic order, or give one to a crystal that really has none.", "r²SCAN puts the magnetic metals Cr, Fe and Co too low in energy beside many of their compounds, so this crystal's energy above the hull may be too high."], "caution": "The crystal's structure or ground state is in some doubt; see the notes after the results.", "values": {"is_altermagnet": false, "largest_spin_moment_within_a_sphere_μB": 2.19}, "measured": ["Measured: ordered moment 2.75 μB (orthorhombic, BaZnSO type, for Co, neutron powder diffraction).", "Measured: ordered moment 2.75 μB (for Co, at 3.5 K, by neutron diffraction, on a powder)."], "structure": {"cell": {"a": 3.961, "b": 12.708, "c": 6.089}, "sites": [["Ba", "4c", 0, 0.386, 0.25], ["Co", "4c", 0, 0.0939, 0.25], ["O", "4a", 0, 0, 0], ["S", "4c", 0, 0.6874, 0.25]], "relaxed_in": "r²SCAN", "starting_structure": "a calculated one from the Materials Project"}, "ground_state": {"method": "r²SCAN", "program": "dft", "energy_above_hull_meV_per_atom": 15, "magnetic_order": "antiferromagnetic"}, "notes_on_the_results": {"notes": ["In the calculated order, spins are opposed in all of the Co–Co pairs at 3.87 Å and in all at 3.96 Å. The real crystal's pattern can be another.", "It isn't an altermagnet, since a translation takes one spin's atoms to the other's, which makes the two spins' bands the same at every k-point. None of the orders that were searched is one.", "The remaining notes are on the crystal's structure and ground state.", "Without a U, the gap in r²SCAN of a compound with moments on an open d shell can be several times too narrow."]}}